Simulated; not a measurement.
{"formula": "CdCl2·H2O", "space_group": "Cmcm", "property": "effective masses", "method": {"name": "r²SCAN+rVV10 without spin–orbit coupling or phonons, as the bare bands' conductivity masses, averaged over each edge's carriers at 300 K", "program": "The DFT code and BoltzTraP2 26.3.1", "known_error": "In our tests against HSE06 with spin–orbit coupling, r²SCAN's mean masses were 8% off for the electrons of 12 semiconductors and 13% off for the holes of nine, which were mostly too light."}, "notes": ["A carrier's mass is the harmonic mean over directions.", "The distance to the next band is the least at one k-point, among the states within 0.1 eV of the edge.", "Coordinates of k are in the reciprocal axes of the conventional cell.", "The remaining notes are on the crystal's structure and ground state.", "The gap in r²SCAN+rVV10 is typically 20 to 30% too narrow, by our tests."], "caution": "The crystal's structure or ground state is in some doubt; see the notes after the results.", "values": {"electron_mass_mₑ": 0.41, "electron_masses_by_direction_mₑ": {"along c": 0.39, "along a": 0.42, "along b": 0.43}, "electron_density_of_states_mass_mₑ": 0.4, "effective_density_of_conduction_states_at_300_K_per_cm3": 6.4e+18, "conduction_bottom_at": "Γ", "distance_to_the_next_conduction_band_eV": 1.6, "hole_mass_mₑ": 2.3, "hole_masses_by_direction_mₑ": {"along a": 1.6, "along b": 2.6, "along c": 3.3}, "hole_density_of_states_mass_mₑ": 3.9, "effective_density_of_valence_states_at_300_K_per_cm3": 1.9e+20, "valence_top_at": "near k = (0, 0.62, 0)", "distance_to_the_next_valence_band_eV": 0.2}, "structure": {"cell": {"a": 10.335, "b": 5.696, "c": 6.558}, "sites": [["Cd", "4a", 0, 0, 0], ["O", "4c", 0, 0.3226, 0.25], ["H", "8g", 0.075, 0.4275, 0.25], ["Cl", "8g", 0.1628, 0.8113, 0.25]], "relaxed_in": "r²SCAN+rVV10", "starting_structure": "a calculated one from the Alexandria database"}, "ground_state": {"method": "r²SCAN+rVV10", "program": "dft", "energy_above_hull_meV_per_atom": 43, "magnetic_order": "none"}, "notes_on_the_results": {"notes": ["The remaining notes are on the crystal's structure and ground state.", "The crystal's relaxation moved far from the starting structure."]}, "run_times": {"this_property": ["r²SCAN+rVV10 single point with band energies, 5 runs (12 atoms, 48 k-points): from 5 s (bands at 290 k-points) to 13 s (bands at 320 k-points) on 16 vCPUs, summing to 48 s.", "r²SCAN+rVV10 single point with band energies, 2 runs (12 atoms, 48 k-points): 8 s (bands at 1 k-point) and 11 s (bands at 29 k-points) on 4 vCPUs (Intel Xeon).", "BoltzTraP2, band interpolation and Boltzmann transport (12 atoms, 4 bands, 592 irreducible k-points): 27 s on 4 vCPUs (AMD EPYC).", "Together these used 16 vCPU-minutes."]}}